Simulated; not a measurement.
{"formula": "ScPtZn", "space_group": "Cmcm", "property": "phonon spectrum", "method": {"name": "harmonic phonons by finite displacements in r²SCAN", "program": "The DFT code for the forces and phonopy 4.13 for the interpolation, with our own scripts for the force constants and sums", "known_error": "In our tests on crystals that r²SCAN makes metals without moments, the entropy at 298 K was typically 2% from the measured one and at worst 13% too low (13 crystals), the highest optical frequency at Γ, without any longitudinal shift, typically 4% and at worst 14% (14), and the zone's boundary wasn't tested."}, "notes": ["The force constants are from frozen waves at 12 distinct wavevectors, on a superlattice that is at least 13 Å across.", "The electrons are smeared by 0.15 eV, which weakens any anomaly that comes from the Fermi surface.", "The sums over the modes are given whether or not the crystal survives to each temperature, and leave out anharmonicity, thermal expansion and the electrons' part.", "The k-points can move a metal's low modes far: in our tests a denser mesh raised one by half in one metal, and made a large imaginary one real in another.", "An instability that the Fermi surface causes between the calculated wavevectors could be missed, as could a weak one to a uniform strain.", "The Debye temperature is that of a Debye spectrum with the same mean frequency, and can lie far from the usual one, which rests on the sound waves.", "The dispersion's lines are in the reciprocal axes of the conventional cell, and run from Γ up to the wave that doubles the primitive cell. A point with * is interpolated, which is least sure for the lowest branches, and can make a real mode imaginary.", "Wavevectors q are in the reciprocal axes of the conventional cell. After ≡ comes the shortest equivalent one.", "The values leave out spin–orbit coupling."], "caution": "The crystal's structure or ground state is in some doubt; see the notes after the results.", "structure": {"cell": {"a": 4.232, "b": 9.251, "c": 5.241}, "sites": [["Sc", "4c", 0, 0.29, 0.25], ["Pt", "4c", 0, 0.599, 0.25], ["Zn", "4a", 0, 0, 0]], "relaxed_in": "r²SCAN", "starting_structure": "a calculated one from the Materials Project"}, "values": {"has_imaginary_modes": false, "highest_frequency_cm-1": 254, "optical_frequencies_at_gamma_cm-1": [93, 94, 100, 101, 103, 151, 172, 175, 187, 203, 204, 221, 222, 237, 244], "frequencies_at_zone_boundary_cm-1": {"q = (1, 0, 0) ≡ (0, 1, 0)": [59, 74, 75, 88, 93, 97, 102, 110, 148, 163, 170, 179, 181, 190, 224, 233, 241, 247], "q = (0, 0, 1/2)": [68, 68, 75, 75, 90, 90, 102, 102, 173, 173, 184, 184, 204, 204, 208, 208, 227, 227], "q = (1/2, 1/2, 0)": [72, 73, 81, 82, 87, 97, 115, 122, 138, 172, 174, 192, 206, 207, 213, 219, 225, 250], "q = (1, 0, 1/2) ≡ (0, 1, 1/2)": [75, 75, 83, 83, 96, 96, 108, 108, 170, 170, 171, 171, 200, 200, 201, 201, 247, 247], "q = (1/2, 1/2, 1/2)": [75, 75, 84, 84, 100, 100, 110, 110, 162, 162, 170, 170, 185, 185, 226, 226, 245, 245]}, "dispersion_cm-1": {"(ζ, 0, 0)": {"ζ = 0": [0, 0, 0, 93, 94, 100, 101, 103, 151, 172, 175, 187, 203, 204, 221, 222, 237, 244], "ζ = 1/4*": [41, 52, 84, 85, 91, 93, 95, 111, 146, 175, 182, 187, 192, 198, 217, 228, 236, 237], "ζ = 1/2": [71, 74, 80, 84, 88, 95, 118, 119, 139, 173, 175, 188, 203, 207, 210, 219, 238, 240], "ζ = 3/4*": [68, 75, 76, 81, 96, 99, 101, 116, 142, 165, 173, 184, 196, 200, 214, 233, 244, 246], "ζ = 1": [59, 74, 75, 88, 93, 97, 102, 110, 148, 163, 170, 179, 181, 190, 224, 233, 241, 247]}, "(0, ζ, 0)": {"ζ = 0": [0, 0, 0, 93, 94, 100, 101, 103, 151, 172, 175, 187, 203, 204, 221, 222, 237, 244], "ζ = 1/4*": [20, 21, 37, 87, 96, 98, 103, 106, 151, 172, 175, 184, 201, 203, 222, 222, 242, 243], "ζ = 1/2": [39, 42, 66, 81, 96, 99, 101, 109, 150, 170, 175, 176, 196, 197, 223, 227, 242, 248], "ζ = 3/4*": [53, 62, 77, 86, 96, 98, 99, 110, 148, 166, 170, 178, 186, 192, 224, 232, 241, 248], "ζ = 1": [59, 74, 75, 88, 93, 97, 102, 110, 148, 163, 170, 179, 181, 190, 224, 233, 241, 247]}, "(0, 0, ζ)": {"ζ = 0": [0, 0, 0, 93, 94, 100, 101, 103, 151, 172, 175, 187, 203, 204, 221, 222, 237, 244], "ζ = 1/8*": [19, 21, 35, 93, 94, 98, 101, 101, 153, 173, 178, 187, 202, 204, 219, 222, 235, 241], "ζ = 1/4*": [37, 41, 65, 92, 93, 94, 96, 102, 156, 177, 186, 187, 196, 203, 215, 222, 229, 236], "ζ = 3/8*": [53, 60, 79, 87, 89, 91, 95, 104, 163, 180, 186, 186, 197, 202, 209, 219, 223, 232], "ζ = 1/2": [68, 68, 75, 75, 90, 90, 102, 102, 173, 173, 184, 184, 204, 204, 208, 208, 227, 227]}}, "density_of_states": {"bin_width_cm-1": 20, "percent_of_modes": [0, 1, 2, 11, 20, 10, 0, 4, 14, 12, 8, 10, 6]}, "mean_frequency_cm-1": 149, "mean_frequency_by_element_cm-1": {"Sc": 203, "Pt": 96, "Zn": 149}, "debye_temperature_of_the_mean_frequency_K": 287, "widest_gap_cm-1": 16, "branch_groups": [{"branches": 8, "range_cm-1": [0, 122], "kinetic_energy_percent": {"Pt": 68, "Zn": 29}}, {"branches": 10, "range_cm-1": [138, 254], "kinetic_energy_percent": {"Sc": 57, "Zn": 37}}], "zero_point_energy_meV_per_atom": 27.8, "vibrational_free_energy_meV_per_atom": {"50 K": 27, "100 K": 23, "200 K": 2, "298 K": -31, "600 K": -173, "1000 K": -422}, "vibrational_entropy_J_per_K_mol_atoms": {"50 K": 4.1, "100 K": 13.0, "200 K": 26.9, "298 K": 36.1, "600 K": 53.1, "1000 K": 65.8}, "isochoric_heat_capacity_J_per_K_mol_atoms": {"50 K": 8.4, "100 K": 17.0, "200 K": 22.4, "298 K": 23.7, "600 K": 24.6, "1000 K": 24.8}, "isochoric_specific_heat_at_298_K_J_per_g_K": 0.233, "mean_on_site_force_constant_N_per_m": {"Sc": 113, "Pt": 121, "Zn": 95}, "rms_displacement_along_one_axis_at_298_K_Å": {"Sc": 0.078, "Pt": 0.076, "Zn": 0.092}, "rms_displacement_along_one_axis_at_0_K_Å": {"Sc": 0.045, "Pt": 0.032, "Zn": 0.045}, "rms_displacement_by_axis_at_298_K_Å": {"Sc": {"a": 0.081, "b": 0.076, "c": 0.077}, "Pt": {"a": 0.07, "b": 0.08, "c": 0.078}, "Zn": {"a": 0.077, "b": 0.11, "c": 0.086}}}, "ground_state": {"method": "r²SCAN", "program": "dft", "energy_above_hull_meV_per_atom": 0, "magnetic_order": "none"}, "notes_on_the_results": {"notes": ["The zone's boundary is listed only where a wave doubles the cell. The softest mode there has 50% of its kinetic energy on Zn and 48% on Pt, and moves the atoms mostly along c. Zn moves furthest.", "The remaining notes are on the crystal's structure and ground state.", "Learned potentials relaxed some other structures of this formula and put them higher, and DFT didn't calculate them, so one may still be lower."]}, "run_times": {"this_property": ["r²SCAN single point, 61 runs: from 21 s (6 atoms, 1,024 k-points) to 2.1 min (24 atoms, 256 k-points) on 16 vCPUs (AMD EPYC), summing to 73 min.", "phonopy, phonon spectrum and thermal properties from given force constants (6 atoms): 2 s on 4 vCPUs (AMD EPYC).", "phonopy, phonon density of states from given force constants (6 atoms): 2 s on 4 vCPUs (AMD EPYC).", "phonopy, phonon dispersion from given force constants (6 atoms): 1 s on 4 vCPUs (AMD EPYC).", "Together these used 20 vCPU-hours."]}}